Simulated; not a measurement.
{"kind": "a ferroelectric domain wall in a random alloy", "material": "Al₀.₈₃₃Sc₀.₁₆₇N", "phase": "wurtzite (P6₃mc), whose non-polar parent has flat hexagonal layers. That phase is assumed, and needn't be the stable one, nor switch in practice", "condition": "on its own relaxed lattice", "wall": "180° wall on (10-10), the zigzag inversion boundary IDB*", "method": "Plane-wave PAW DFT at 0 K, with no applied field and no zero-point energy, in the DFT code, whose builds are named with the runs below. The main method is r²SCAN+rVV10, on whose forces the structures were relaxed. The periodic cell has 216 sites and two walls, and is 25 Å long. It holds one random arrangement (number 1), with the guests spread evenly over the planes, and its lattice is the single domain's, relaxed in the host's shape. The wall's energy is the mean of four walls, from two cells in which the domains have changed places, so that the alloy's local preference for either domain cancels. One wall was then put at four places, 2.8 Å apart, which climbing elastic bands join, with the wall held flat, so that all the rows of atoms in one plane reverse together. A wall that moves row by row meets lower barriers. The learned potential PET-MAD proposed starts and steps. It relaxed 6 shaken copies of each single domain, 11 of each place of the wall and several starting paths for each band, and DFT tried the lowest. A copy of a single domain in which a row had reversed wasn't counted, though in a rich alloy one can be lower. The values in r²SCAN, PBEsol, LDA and HSE06 are single points on the main method's structures, stretched as each one's lattice of the pure host is, which tend to agree better than separate relaxations would. In a rich alloy the pure host's stretch leaves the other methods under stress. The DFT code's energies are on a shifted 2×2×1 k-mesh, at a cutoff of 540 eV (510 in HSE06). Its search for lower electronic states was on for each of those points, which were closed shells, without spin.", "numerical_checks": "One arrangement in a small cell is only a sample. Along one series of AlScN the wall's energy strayed from a smooth trend by up to about 20%. Barriers hold only for the cell that is named, since in AlN eight lone defects' effects on one changed by 100% of their mean size, on average, in a cell of twice the area.", "series": ["The 180° wall on (10-10), the zigzag inversion boundary IDB*, in AlN alloyed with Sc, in arrangement 1, changing the share of its Al that is replaced", "The 180° wall on (10-10), the zigzag inversion boundary IDB*, in AlN with about 17% of its Al replaced, in arrangement 1, changing the guests"], "lab_check": "No measured barrier or binding energy was found, nor any directly measured wall energy, so those are unchecked. The main method met five of six marks on walls' structure and gap, which were set beforehand. At GaN's (10-10) wall one domain's Ga layers lie 7.5 pm along c from the other's N layers, against a measured 8 ± 1 (7% less), and the wall expands by 4.7 pm, against 0 ± 4, which is the miss (1.7% of the planes' spacing; Labat et al., doi:10.1021/acsnano.5b03857). That plane is lower than (11-20), as is seen. The gap there is unchanged within 0.4%, where luminescence suggests a fall of 0.55% (arXiv:1607.04036). That met its mark only barely, so small changes of a gap shouldn't be trusted. In GaN with 31% Sc, the steps between facing columns are 2% larger for the metals, and 15% smaller for N, than those imaged in a film that its authors modelled at that share (arXiv:2312.08645).", "wall_energy_mJ_per_m2": {"r²SCAN+rVV10": 208, "r²SCAN": 198, "PBEsol": 199, "LDA": 210, "HSE06": 197}, "mean_barrier_of_the_three_steps_in_both_directions_mJ_per_m2": {"r²SCAN+rVV10": 466, "r²SCAN": 467, "PBEsol": 422, "LDA": 443, "HSE06": 461}, "agreement": "The methods agree on the sign of the wall's energy, and span 6% of the largest value. The methods agree on the sign of the mean barrier to one step of the wall, and span 10% of the largest value.", "frame": "The wall lies in the xy plane, with the domain A above it and B below, and a step moves it upwards, so that B grows. From the non-polar parent, A's cations are shifted against its anions towards +x, and B's towards −x, and at a 90° wall both towards +z as well. A row is a line of atoms along x.", "steps": [{"band": 1, "cations_in_the_rows_that_reverse": {"Al": 10, "Sc": 2}, "barrier_upwards_and_downwards_eV": {"r²SCAN+rVV10": [2.468, 2.492], "r²SCAN": [2.474, 2.501], "PBEsol": [2.258, 2.276], "LDA": [2.328, 2.341], "HSE06": [2.443, 2.476]}}, {"band": 2, "cations_in_the_rows_that_reverse": {"Al": 10, "Sc": 2}, "barrier_upwards_and_downwards_eV": {"r²SCAN+rVV10": [2.861, 3.009], "r²SCAN": [2.874, 3.015], "PBEsol": [2.6, 2.731], "LDA": [2.687, 2.827], "HSE06": [2.832, 2.972]}}, {"band": 3, "cations_in_the_rows_that_reverse": {"Al": 10, "Sc": 2}, "barrier_upwards_and_downwards_eV": {"r²SCAN+rVV10": [2.959, 2.884], "r²SCAN": [2.966, 2.893], "PBEsol": [2.683, 2.614], "LDA": [2.777, 2.711], "HSE06": [2.92, 2.84]}}], "in_r²SCAN+rVV10": {"lattice_Å": {"a": 3.179, "c": 5.005}, "shift_between_the_domains_as_a_share_of_the_pure_host's": 0.965, "wall's_area_in_the_cell_Å2": 95.5, "pure_host's_wall_energy_mJ_per_m2": 257, "bonds_and_charges": {"about": "An ion's neighbours are the counter-ions within 1.27 times the mean of its three shortest bonds.", "in_a_single_domain": {"Al": {"ions_by_number_of_neighbours": {"4": 90}, "shortest_mean_longest_bond_Å": [1.842, 1.9, 1.978], "least_and_most_Bader_charge": [2.49, 2.5]}, "N": {"least_and_most_Bader_charge": [-2.5, -1.97]}, "Sc": {"ions_by_number_of_neighbours": {"4": 18}, "shortest_mean_longest_bond_Å": [2.0, 2.062, 2.159], "least_and_most_Bader_charge": [1.87, 1.91]}}, "within_2.9_Å_of_the_walls": {"Al": {"ions_by_number_of_neighbours": {"4": 40}, "shortest_mean_longest_bond_Å": [1.84, 1.894, 2.008], "least_and_most_Bader_charge": [2.49, 2.5]}, "N": {"least_and_most_Bader_charge": [-2.51, -2.17]}, "Sc": {"ions_by_number_of_neighbours": {"4": 8}, "shortest_mean_longest_bond_Å": [2.015, 2.066, 2.237], "least_and_most_Bader_charge": [1.87, 1.91]}}}}, "gap_on_the_k-mesh,_which_misses_Γ,_in_a_single_domain_and_with_the_walls_eV": {"r²SCAN+rVV10": [4.59, 4.48], "HSE06": [5.52, 5.42]}, "structure_in_r²SCAN+rVV10": {"about": "The atoms within 2.9 Å of the plane where the domains were joined, in Å.", "cell": [[10.009, 0.0, 0.0], [0.0, 9.537, 0.0], [0.068, 1.572, 24.824]], "atoms": ["Al -0.369 6.268 -1.857", "N 2.750 6.345 -1.719", "Al -0.363 0.043 -1.864", "N 2.569 -0.032 -1.816", "Al -0.368 3.203 -1.831", "N 2.732 3.198 -1.846", "Al 4.650 6.310 -1.764", "N 7.768 6.160 -1.917", "Sc 4.678 0.008 -1.770", "N 7.750 0.136 -1.890", "Al 4.632 3.198 -1.836", "N 7.755 3.190 -1.863", "Al 2.059 7.906 -0.965", "N 0.053 7.924 -0.955", "Al 2.090 1.626 -1.011", "N 0.173 1.610 -0.975", "Al 2.194 4.748 -0.908", "N 0.267 4.751 -0.928", "Sc 7.384 7.920 -0.921", "N 5.272 7.816 -0.851", "Al 7.196 1.657 -0.958", "N 5.278 1.734 -0.868", "Al 7.099 4.690 -0.997", "N 5.176 4.737 -0.938", "Al 0.290 7.916 0.969", "N 2.190 7.831 0.873", "Al 0.304 1.630 0.928", "N 2.209 1.716 0.839", "Al 0.382 4.752 0.978", "N 2.308 4.750 0.991", "Al 5.379 7.945 1.019", "N 7.282 8.056 1.116", "Al 5.404 1.620 0.994", "N 7.339 1.593 0.933", "Al 5.297 4.713 0.952", "N 7.201 4.599 0.857", "Sc 2.750 9.551 1.823", "N -0.169 9.550 1.864", "Al 2.857 3.156 1.814", "N -0.257 3.190 1.836", "Al 2.864 6.356 1.802", "N -0.156 6.329 1.866", "Al 7.895 9.622 1.870", "N 4.825 9.559 1.831", "Al 7.863 3.152 1.809", "N 4.756 3.156 1.883", "Sc 7.791 6.256 1.868", "N 4.798 6.335 1.862"]}, "run_times": ["r²SCAN+rVV10 relaxation of the unit cell, with starts or steps proposed by the learned potential PET-MAD, and its Berry phases (4 atoms): 26 s on 8 vCPUs (AMD EPYC).", "r²SCAN+rVV10 relaxations and elastic bands of a clean wall in the DFT code, with starts or steps proposed by the learned potential PET-MAD (36 atoms): 259 s on 8 vCPUs (AMD EPYC).", "r²SCAN+rVV10 single points, with a search for lower electronic states, 2 runs (36 to 216 atoms): 39 to 2,124 s each on 8 vCPUs (AMD EPYC).", "r²SCAN+rVV10 relaxations of the alloy's two single domains, in the DFT code, with starts or steps proposed by the learned potential PET-MAD (216 atoms): 262 s on 8 vCPUs (AMD EPYC).", "r²SCAN+rVV10 relaxations of the alloy with the wall at one place, in the DFT code, with starts or steps proposed by the learned potential PET-MAD, 5 runs (216 atoms): 172 to 182 s each on 8 vCPUs (AMD EPYC).", "r²SCAN+rVV10 elastic bands of one step of the wall, in the DFT code, with starts or steps proposed by the learned potential PET-MAD, 3 runs (216 atoms): 1,195 to 1,214 s each on 8 vCPUs (AMD EPYC).", "r²SCAN relaxation of the unit cell, with starts or steps proposed by the learned potential PET-MAD, and its Berry phases (4 atoms): 22 s on 8 vCPUs (AMD EPYC).", "r²SCAN single points, with a search for lower electronic states (216 atoms): 1,535 s on 8 vCPUs (AMD EPYC).", "PBEsol relaxation of the unit cell, with starts or steps proposed by the learned potential PET-MAD, and its Berry phases (4 atoms): 20 s on 8 vCPUs (AMD EPYC).", "PBEsol single points, with a search for lower electronic states (216 atoms): 314 s on 8 vCPUs (AMD EPYC).", "LDA relaxation of the unit cell, with starts or steps proposed by the learned potential PET-MAD, and its Berry phases (4 atoms): 17 s on 8 vCPUs (AMD EPYC).", "LDA single points, with a search for lower electronic states (216 atoms): 316 s on 8 vCPUs (AMD EPYC).", "HSE06 relaxation of the unit cell, with starts or steps proposed by the learned potential PET-MAD (4 atoms): 19 s on 8 vCPUs (AMD EPYC).", "HSE06 single points, with a search for lower electronic states (216 atoms): 154 s on one H200."]}